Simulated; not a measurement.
{"formula": "BiCu6O8", "space_group": "Fm-3m", "property": "Raman spectrum", "method": {"name": "harmonic modes at Γ, from force constants by displacements in r²SCAN", "program": "The DFT code, with our own scripts for the modes and their symmetries", "known_error": "In our tests on 11 magnets with a gap, ten of them with a U, half of 62 measured Raman lines were met within 1.2%, and nine in ten within 3.8%."}, "notes": ["Only a few kinds of bond are examined in naming a mode's motion, so it may also stretch others.", "The magnetic order has less symmetry than the atoms, and the modes are averaged over its domains, so any splitting that it causes is left out.", "Scattering by magnons is left out.", "The k-points can move a metal's low modes far: in our tests a denser mesh raised one by half in one metal, and made a large imaginary one real in another.", "The vibrations are calculated without spin–orbit coupling, which can shift them with such heavy atoms.", "The remaining notes are on the crystal's structure and ground state.", "r²SCAN binds monovalent Cu in oxides too weakly against divalent Cu and the metal, by about 0.1 eV for each Cu atom in our test against measurement. So it makes Cu₂O unstable against CuO and Cu, though the real one is stable.", "r²SCAN can choose the wrong magnetic order, or give one to a crystal that really has none."], "caution": "The crystal's structure or ground state is in some doubt; see the notes after the results.", "structure": {"cell": {"a": 9.303}, "sites": [["Bi", "4a", 0, 0, 0], ["Cu", "24d", 0, 0.25, 0.25], ["O", "32f", 0.1447, 0.1447, 0.1447]], "relaxed_in": "r²SCAN", "starting_structure": "a calculated one, made by putting other elements into a structure from the Materials Project or the Crystallography Open Database and relaxing it with the learned potential PET-OMat"}, "values": {"lines_allowed_by_symmetry": 4, "strongest_line_cm-1": null, "strongest_line_percent_of_area": null, "strongest_line_efficiency_1e-9_per_cm_per_sr": null, "total_efficiency_1e-9_per_cm_per_sr": null, "lines": [{"frequency_cm-1": 407, "symmetry": "T2g", "kinetic_energy_and_motion": "O 100%"}, {"frequency_cm-1": 466, "symmetry": "T2g", "kinetic_energy_and_motion": "O 100%; stretches Cu–O"}, {"frequency_cm-1": 517, "symmetry": "A1g", "kinetic_energy_and_motion": "O 100%"}, {"frequency_cm-1": 517, "symmetry": "Eg", "kinetic_energy_and_motion": "O 100%; stretches Cu–O"}], "optical_modes_by_where_symmetry_allows_them": {"Raman": "A1g + Eg + 2T2g", "infrared": "5T1u", "neither Raman nor infrared": "2A2u + 2Eu + T1g + 3T2u"}}, "ground_state": {"method": "r²SCAN", "program": "dft", "energy_above_hull_meV_per_atom": 67, "magnetic_order": "antiferromagnetic"}, "notes_on_the_results": {"notes": ["The lines' areas aren't calculated. The DFT code gives a magnet's only in a GGA, and in PBEsol without a U this one has no gap, or almost none.", "A separate calculation of its harmonic spectrum, by frozen waves, found no imaginary mode at its own wavevectors.", "The remaining notes are on the crystal's structure and ground state.", "In its magnetic order, a distortion strains the crystal by up to 0.3% and shifts atoms by up to 0.02 Å, which is averaged out in the structure that is given.", "Without a U, the gap in r²SCAN of a compound with moments on an open d shell can be several times too narrow."]}, "run_times": {"this_property": ["r²SCAN finite-difference Γ-point phonons with their ground state (30 atoms, 216 k-points, spin-polarised): 2.1 h on 16 vCPUs (AMD EPYC).", "PBEsol single point (30 atoms, 36 k-points, spin-polarised): 63 s on 4 vCPUs (Intel Xeon).", "Together these used 34 vCPU-hours."]}}